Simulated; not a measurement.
{"formula": "Mg3Rh2AuIn3", "space_group": "P-62m", "property": "plasma frequency and Fermi velocity", "method": {"name": "r²SCAN", "program": "The DFT code and BoltzTraP2 26.3.1", "known_error": "In our tests on 28 metals, its plasma frequencies missed the measured ones by 13% in the median and were mostly too high, most of all in the magnets Fe and FeSn, at 1.7 and 2.6 times the measured."}, "notes": ["BoltzTraP2 interpolated the bands from 285 irreducible k-points. The sums over the Fermi surface are at 300 K, without spin–orbit coupling. The plasma frequency is Drude's, unscreened. All electrons are taken to have one mean free path λ, which isn't calculated. Correlations that make electrons heavier are left out."], "structure": {"cell": {"a": 7.624, "c": 3.228}, "sites": [["Mg", "3f", 0.2853, 0, 0], ["Rh", "2c", "1/3", "2/3", 0], ["Au", "1b", 0, 0, 0.5], ["In", "3g", 0.6133, 0, 0.5]], "relaxed_in": "r²SCAN", "starting_structure": "a calculated one from the Alexandria database"}, "values": {"plasma_frequency_eV": 4.33, "rms_fermi_velocity_1e5_m_per_s": 5.71, "resistivity_times_mean_free_path_1e-16_ohm_m2": 16.6, "lowest_plasma_frequency_eV": 3.79, "highest_plasma_frequency_eV": 4.58, "resistivity_times_mean_free_path_along_best_axis_1e-16_ohm_m2": 16.0, "resistivity_times_mean_free_path_along_worst_axis_1e-16_ohm_m2": 18.0}, "ground_state": {"method": "r²SCAN", "program": "dft", "energy_above_hull_meV_per_atom": 58, "magnetic_order": "none"}, "notes_on_the_results": {"notes": ["The plasma frequency is 4.58 eV in the ab plane and 3.79 along c, with a root mean square of 4.33. On their own k-mesh, these sums have 0.40 states per eV and atom at the Fermi level.", "The resistivity times λ is 16.0 × 10⁻¹⁶ Ω m² in the ab plane and 18.0 along c, with a harmonic mean of 16.6."]}, "run_times": {"this_property": ["r²SCAN single point with band energies, 2 runs (9 atoms, 300 k-points): 21 s (bands at 56 k-points) and 33 s (bands at 132 k-points) on 4 vCPUs (AMD EPYC).", "r²SCAN single point with band energies, 3 runs (9 atoms, 300 k-points): from 12 s (bands at 285 k-points) to 23 s (bands at 320 k-points) on 16 vCPUs (AMD EPYC), summing to 56 s.", "BoltzTraP2, band interpolation and Boltzmann transport, 3 runs (9 atoms, 5 bands): from 6 s (285 irreducible k-points) to 9 s (132 irreducible k-points) on 4 vCPUs (AMD EPYC), summing to 23 s.", "Together these used 20 vCPU-minutes."]}}